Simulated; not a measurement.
{"material": "amorphous SiO₂/largely crystalline HfO₂ with an oxide layer of 50% Pr and 50% Ti, at 3.6×10¹⁴ cations/cm²", "family": "thinner and thicker dipole layers between amorphous silica and largely crystalline hafnia", "design": {"dopant": "Pr", "codopant": "Ti", "share": 50, "cations": 4}, "added_cations_1e14_per_cm2": {"Pr": 1.81, "Ti": 1.81}, "method": "Learned potentials made this structure. NEP89 quenched the two films, and PET-MAD relaxed them, and then, with every mass set to 25 u, melted the middle of the stack at 5000 K, held it at 3200 K for 4.5 ps, cooled it to 1400 K in 9 ps and then to 100 K, and relaxed it. r²SCAN in our DFT code at 500 eV (PAW, Γ point, dipole correction) then relaxed it for up to 12 steps, towards 0.12 eV/Å. Atoms tagged 0 stayed where the potentials put them, and those tagged 2 moved as one body. The undoped stacks' and crystalline oxides' values were calculated beforehand in our DFT code, with the same PAW files. A threshold shift is the vacuum step of a blank, which is the same stack with a layer of HfO₂, less this stack's. The learned potential is poor for open 4f shells, so it melted La in place of Pr, and only the DFT relaxation tells the two apart. There Pr is trivalent, with its 4f electrons held in the core, so their levels are left out of the gap. The blank's layer has as many cations as this one. What HSE06 adds to the blank is taken from a blank with eight. No cell was tested for whether bonds still join the silica to the hafnia.", "check_against_measurements": "At this dose the method failed its check. With La, Al and Y, mean shifts from the blank were 0.165 V off, where predicting no shift gives 0.166, though the three came out in the measured order. From the stack with no layer, which wasn't the check's zero, they were 0.05 V off. The measured values were interpolated or scaled from other doses, and the other elements and quantities are unchecked at this one. No measured shift was compared for Pr. Measured with Ti alone, in other stacks: about +0.25 V for 1 nm of its oxide (Maeng et al., Applied Physics Letters 96, 082905, 2010).", "limits": "There is no silicon channel, gate metal or fixed charge, and the layer was put at the interface by hand. The potentials have no explicit long-range electrostatics. PET-MAD's energies favour large dipoles more than r²SCAN's do, so it probably exaggerates differences between layers. The slab's free faces can set its gap. The melt's height is fixed by an assumed volume for each oxide, which the added thickness mostly repeats.", "note": "This is one small glass. Its step scatters from glass to glass by 0.6 to 1.2 V, depending on the layer, so only the mean of many is a prediction. A state's shares are as our DFT code divides it among the atoms, and another division would give other shares.", "caution": "Some of these results are doubtful; see the notes after them.", "zero_of_the_shifts": "The blank only adds HfO₂ to HfO₂, which should shift nothing, yet its vacuum step lies 0.21 ± 0.05 V from that of the stack with no layer, for an unknown cause. So the zero of these shifts is unsure by about that much, and those from the blank were mostly more negative than the measured ones.", "threshold_shift_of_all_cells_V": {"mean": -0.266, "standard_error": 0.067, "cells": 128, "mean_from_the_stack_with_no_layer": -0.053}, "r2SCAN": {"vacuum_step_hafnia_less_silica_eV": 0.226, "slab_gap_eV": 3.058, "highest_filled_state_shares": {"O": 0.95, "Si": 0.0, "Hf": 0.05, "Ti": 0.0, "Pr": 0.0}, "lowest_empty_state_shares": {"O": 0.21, "Si": 0.02, "Hf": 0.01, "Ti": 0.76, "Pr": 0.0}, "threshold_shift_V": -1.474, "largest_force_left_eV_per_angstrom": 0.7, "dopants": {"Pr": {"effective_coordination_number": 5.32, "oxygen_bond_angstrom": 2.418, "share_of_its_oxygens_on_Si": 0.3, "share_of_its_oxygens_on_Hf": 0.8}, "Ti": {"effective_coordination_number": 4.01, "oxygen_bond_angstrom": 1.827, "share_of_its_oxygens_on_Si": 0.62, "share_of_its_oxygens_on_Hf": 0.38}}, "Si_O_Si_bridges": 42, "oxygens_on_one_Si": 11, "O_O_bonds": 0}, "structure_from_the_learned_potentials": {"cell_angstrom": [10.5, 10.5, 28.0], "elements": "O O O O O O O O O O Si O O Si O Si O Si Si Si O O Si O Si Si O O O O O O O O O Si Si Si Si O O O O Si Si Si Si O O O O O O Si O Si Si Si O Si Si O O O Si O O O O O O O Hf O O Hf O O O Hf Hf O Hf O Hf Hf Hf Hf O Hf O O Hf O O O Hf Hf Hf O O O O O O O O O O O O Hf Hf O Hf Hf O O O Hf O O Hf O O O O O Hf O O O O O O Hf O O Hf O O O O Hf O Ti Pr Ti O O O O O Pr O", "tags": "00000010100110011001011100111000000101111111001101010010101110101011111111121122221111221121212211222221111222121122121111112121212212212211222211111111111", "positions_angstrom": [[5.554, 1.892, 6.326], [6.562, 4.452, 5.817], [10.26, 9.547, 7.763], [0.335, 1.472, 8.882], [4.855, 10.169, 7.69], [3.696, 0.195, 5.349], [9.883, 6.579, 12.997], [0.95, 10.071, 5.436], [0.948, 9.95, 10.16], [6.982, 8.707, 7.791], [5.445, 3.518, 6.62], [6.73, 4.183, 16.752], [2.858, 1.237, 9.662], [2.313, 3.588, 6.253], [0.058, 5.784, 8.028], [3.359, 7.577, 9.625], [4.612, 5.78, 14.706], [0.138, 5.9, 6.414], [1.889, 1.726, 8.485], [4.118, 6.585, 13.437], [4.656, 7.613, 8.595], [1.886, 7.363, 8.966], [2.377, 8.693, 14.717], [7.892, 3.907, 10.059], [2.177, 0.62, 5.81], [10.296, 10.442, 9.092], [7.592, 5.473, 12.184], [2.553, 0.788, 12.024], [9.49, 3.707, 12.426], [8.821, 9.131, 5.732], [3.919, 3.954, 6.162], [5.776, 3.847, 8.21], [0.394, 7.495, 6.064], [2.238, 0.575, 7.418], [6.264, 9.827, 5.55], [7.604, 9.583, 10.704], [7.304, 8.705, 6.178], [3.522, 2.161, 12.124], [0.673, 6.359, 9.418], [1.288, 9.657, 13.998], [8.82, 10.119, 9.772], [6.297, 5.905, 10.017], [3.321, 9.052, 10.405], [2.672, 5.11, 11.251], [7.601, 5.665, 6.26], [6.919, 4.729, 9.014], [8.058, 3.978, 11.719], [7.382, 0.094, 11.908], [7.612, 5.646, 7.882], [3.608, 6.178, 10.425], [9.173, 5.46, 5.813], [9.928, 9.046, 12.176], [2.057, 3.175, 7.801], [10.387, 9.056, 6.22], [0.688, 3.137, 14.81], [5.102, 0.3, 6.206], [6.635, 6.535, 11.459], [5.566, 8.991, 8.556], [1.246, 5.238, 10.461], [2.435, 10.454, 10.612], [9.551, 7.534, 11.798], [7.103, 7.134, 5.723], [6.793, 9.423, 16.616], [1.957, 2.213, 5.387], [10.26, 9.933, 13.508], [1.336, 4.87, 5.903], [6.145, 9.395, 10.015], [7.802, 7.898, 11.341], [4.856, 1.56, 11.338], [10.037, 7.136, 10.297], [2.995, 3.524, 11.322], [7.052, 2.93, 12.409], [8.273, 2.98, 17.256], [2.901, 1.872, 16.9], [8.339, 6.939, 18.992], [1.293, 7.21, 21.118], [4.728, 9.724, 18.302], [1.196, 4.334, 18.746], [8.293, 5.844, 22.594], [10.043, 4.545, 22.223], [4.795, 1.961, 21.121], [4.795, 5.842, 22.59], [9.966, 5.494, 18.537], [8.254, 1.717, 18.976], [2.922, 5.463, 18.467], [7.505, 0.356, 15.305], [6.541, 9.794, 22.22], [6.546, 4.548, 22.221], [9.921, 4.226, 16.834], [4.82, 8.066, 17.232], [6.542, 8.321, 20.828], [3.086, 7.058, 17.267], [1.292, 1.959, 21.122], [1.156, 6.932, 18.946], [1.292, 8.65, 22.643], [8.291, 0.592, 22.598], [6.516, 0.378, 18.531], [10.107, 0.289, 18.53], [10.041, 9.796, 22.221], [3.044, 3.071, 20.837], [10.043, 3.071, 20.835], [8.29, 8.651, 22.64], [4.796, 3.401, 22.648], [1.398, 7.504, 15.278], [1.551, 9.75, 18.489], [4.912, 7.007, 18.977], [4.858, 1.628, 19.031], [4.79, 0.592, 22.593], [10.043, 8.321, 20.831], [3.043, 8.322, 20.831], [3.519, 8.086, 13.736], [8.292, 7.209, 21.116], [1.246, 8.14, 17.298], [6.566, 6.965, 17.035], [4.792, 7.21, 21.116], [3.044, 4.545, 22.223], [1.298, 1.715, 18.972], [1.294, 5.84, 22.591], [10.246, 0.97, 13.008], [6.445, 5.436, 18.409], [9.953, 6.813, 16.925], [10.03, 1.634, 17.075], [8.324, 8.172, 17.418], [8.242, 4.394, 18.784], [8.294, 3.402, 22.648], [8.221, 9.674, 18.781], [10.04, 5.792, 20.636], [5.362, 6.916, 12.352], [8.293, 1.959, 21.123], [8.462, 2.21, 14.994], [1.292, 3.399, 22.651], [3.036, 0.543, 20.636], [4.632, 4.511, 18.228], [3.043, 5.794, 20.637], [10.039, 0.543, 20.638], [3.121, 0.647, 18.461], [4.793, 8.65, 22.644], [6.54, 0.544, 20.637], [1.183, 2.966, 17.151], [6.0, 0.619, 14.154], [1.29, 0.591, 22.595], [6.545, 5.793, 20.633], [6.546, 3.072, 20.834], [3.042, 9.797, 22.221], [6.822, 1.485, 16.874], [6.178, 1.366, 12.508], [4.504, 3.634, 15.749], [9.85, 2.503, 13.826], [2.386, 4.559, 16.538], [3.036, 9.25, 16.1], [2.819, 5.745, 12.761], [4.038, 2.564, 13.584], [10.025, 9.307, 17.096], [0.325, 5.552, 14.854], [9.037, 9.757, 14.56]]}, "structure_after_r2SCAN": {"cell_angstrom": [10.5, 10.5, 28.0], "elements": "O O O O O O O O O O Si O O Si O Si O Si Si Si O O Si O Si Si O O O O O O O O O Si Si Si Si O O O O Si Si Si Si O O O O O O Si O Si Si Si O Si Si O O O Si O O O O O O O Hf O O Hf O O O Hf Hf O Hf O Hf Hf Hf Hf O Hf O O Hf O O O Hf Hf Hf O O O O O O O O O O O O Hf Hf O Hf Hf O O O Hf O O Hf O O O O O Hf O O O O O O Hf O O Hf O O O O Hf O Ti Pr Ti O O O O O Pr O", "tags": "00000010100110011001011100111000000101111111001101010010101110101011111111121122221111221121212211222221111222121122121111112121212212212211222211111111111", "positions_angstrom": [[5.554, 1.892, 6.326], [6.562, 4.452, 5.817], [10.26, 9.547, 7.763], [0.335, 1.472, 8.882], [4.855, 10.169, 7.69], [3.696, 0.195, 5.349], [9.855, 6.351, 12.938], [0.95, 10.071, 5.436], [0.994, 9.931, 10.081], [6.982, 8.707, 7.791], [5.445, 3.518, 6.62], [6.728, 3.454, 16.361], [2.873, 1.247, 9.644], [2.313, 3.588, 6.253], [0.058, 5.784, 8.028], [3.364, 7.574, 9.611], [4.727, 6.432, 14.774], [0.138, 5.9, 6.414], [1.889, 1.726, 8.485], [4.16, 6.818, 13.357], [4.656, 7.613, 8.595], [1.874, 7.333, 9.003], [2.268, 8.646, 14.511], [7.885, 3.885, 10.023], [2.177, 0.62, 5.81], [10.296, 10.442, 9.092], [7.521, 5.401, 12.171], [2.612, 0.77, 11.957], [9.484, 3.618, 12.309], [8.821, 9.131, 5.732], [3.919, 3.954, 6.162], [5.776, 3.847, 8.21], [0.394, 7.495, 6.064], [2.238, 0.575, 7.418], [6.264, 9.827, 5.55], [7.622, 9.549, 10.736], [7.304, 8.705, 6.178], [3.617, 2.093, 11.841], [0.688, 6.282, 9.432], [1.247, 9.701, 13.867], [8.831, 10.133, 9.804], [6.298, 5.91, 9.99], [3.355, 9.051, 10.361], [2.794, 5.111, 11.246], [7.601, 5.665, 6.26], [6.919, 4.729, 9.014], [8.03, 3.926, 11.682], [7.361, -0.05, 12.019], [7.612, 5.646, 7.882], [3.669, 6.201, 10.417], [9.173, 5.46, 5.813], [10.181, 8.758, 11.93], [2.057, 3.175, 7.801], [10.387, 9.056, 6.22], [0.754, 2.674, 14.394], [5.102, 0.3, 6.206], [6.656, 6.529, 11.431], [5.566, 8.991, 8.556], [1.336, 5.227, 10.509], [2.454, 10.422, 10.569], [9.549, 7.314, 11.749], [7.103, 7.134, 5.723], [6.853, 8.638, 15.928], [1.957, 2.213, 5.387], [10.274, 9.752, 13.212], [1.336, 4.87, 5.903], [6.182, 9.359, 10.01], [7.838, 7.835, 11.339], [4.943, 1.472, 11.076], [9.917, 6.874, 10.227], [3.109, 3.528, 11.206], [7.042, 2.856, 12.348], [8.352, 2.34, 16.826], [2.991, 1.301, 16.447], [8.478, 6.32, 18.542], [1.348, 6.542, 20.661], [4.841, 9.031, 17.705], [1.285, 3.736, 18.269], [8.347, 5.177, 22.137], [10.098, 3.877, 21.766], [4.85, 1.293, 20.664], [4.85, 5.174, 22.133], [10.031, 4.898, 18.094], [8.361, 1.067, 18.527], [2.999, 4.926, 18.02], [7.39, -0.22, 14.837], [6.596, 9.126, 21.763], [6.6, 3.881, 21.764], [9.982, 3.672, 16.376], [5.017, 7.26, 16.644], [6.596, 7.654, 20.371], [3.106, 6.587, 16.904], [1.347, 1.292, 20.665], [1.195, 6.286, 18.525], [1.346, 7.982, 22.186], [8.346, -0.076, 22.14], [6.486, -0.313, 18.127], [10.12, -0.276, 18.093], [10.096, 9.128, 21.764], [3.099, 2.403, 20.38], [10.098, 2.404, 20.378], [8.345, 7.983, 22.183], [4.851, 2.734, 22.19], [1.47, 7.267, 14.86], [1.492, 9.115, 18.296], [4.971, 6.26, 18.482], [4.85, 0.923, 18.546], [4.844, -0.076, 22.136], [10.098, 7.653, 20.374], [3.098, 7.655, 20.374], [3.422, 8.265, 13.412], [8.347, 6.542, 20.659], [1.298, 7.628, 16.972], [6.759, 6.206, 16.669], [4.847, 6.542, 20.659], [3.099, 3.877, 21.766], [1.367, 1.089, 18.458], [1.348, 5.173, 22.134], [10.148, 0.724, 12.541], [6.507, 4.729, 18.03], [10.084, 6.249, 16.464], [10.114, 1.079, 16.609], [8.404, 7.553, 16.937], [8.33, 3.746, 18.344], [8.348, 2.734, 22.19], [8.178, 9.013, 18.285], [10.095, 5.125, 20.178], [5.402, 7.028, 12.281], [8.348, 1.291, 20.666], [8.43, 1.684, 14.623], [1.347, 2.731, 22.193], [3.09, -0.124, 20.179], [4.662, 3.831, 17.843], [3.098, 5.126, 20.18], [10.093, -0.125, 20.18], [3.139, -0.131, 17.902], [4.847, 7.982, 22.187], [6.595, -0.124, 20.18], [1.24, 2.391, 16.717], [5.742, 0.446, 14.015], [1.345, -0.077, 22.138], [6.599, 5.126, 20.176], [6.6, 2.404, 20.376], [3.096, 9.129, 21.764], [6.902, 0.779, 16.492], [6.063, 1.341, 12.468], [4.569, 2.708, 15.66], [9.801, 2.186, 13.512], [2.535, 4.014, 16.066], [2.749, 9.1, 16.002], [3.046, 5.682, 12.778], [4.291, 2.428, 13.26], [10.073, 8.758, 16.683], [0.557, 5.133, 14.546], [9.053, 9.376, 14.175]]}, "notes_on_the_results": {"known_limit": "Where our DFT code holds a lanthanide's 4f shell in the core, it uses pslibrary's PAW files with an added f projector. That projector was set by agreement with VASP, so a repeat in VASP isn't wholly independent. "}, "run_times": ["melt and quench of 2 cells with the learned potential PET-MAD, 64 runs (155 atoms): 2,982 to 7,378 s each on 4 vCPUs (AMD EPYC, Intel Xeon).", "r²SCAN relaxation in our DFT code, 128 runs (155 atoms): 131 to 1,157 s each on 16 vCPUs (AMD EPYC, Intel Xeon).", "HSE06 single point in our DFT code, 4 runs (155 atoms): 582 to 663 s each on 16 vCPUs (AMD EPYC)."]}